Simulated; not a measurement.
{"formula": "YO2", "space_group": "P-1", "property": "effective masses", "method": {"name": "r²SCAN without spin–orbit coupling or phonons, as the bare bands' conductivity masses, averaged over each edge's carriers at 300 K", "program": "The DFT code and BoltzTraP2 26.3.1", "known_error": "We have no test on magnets or on bands as narrow as its electrons' and holes', whose masses depend strongly on the functional, and whose real carriers often hop as small polarons."}, "notes": ["A carrier's mass is the harmonic mean over directions.", "The distance to the next band is the least at one k-point, among the states within 0.1 eV of the edge.", "A density-of-states mass is that of one band with both spins which would hold as many carriers.", "The moments are held in their order, which a real crystal may have lost at 300 K. Another order, even of nearly the same energy, can halve or double a heavy mass.", "Coordinates of k are in the reciprocal axes of the conventional cell.", "The remaining notes are on the crystal's structure and ground state.", "Where the moments lie on non-metals, the gap in r²SCAN can be far narrower than a hybrid functional's.", "r²SCAN can choose the wrong magnetic order, or give one to a crystal that really has none."], "caution": "Some of these results are doubtful; see the notes after them.", "values": {"electron_mass_mₑ": 5.1, "electron_masses_by_direction_mₑ": {"at 11° from [1−10]": 4.0, "at 12° from [11−1]": 4.7, "at 12° from [111]": 8.4}, "electron_density_of_states_mass_mₑ": 4.4, "effective_density_of_conduction_states_at_300_K_per_cm3": 2.3e+20, "conduction_bottom_at": "near k = (−0.27, 0.49, 0.03)", "distance_to_the_next_conduction_band_of_its_spin_eV": 4.25, "distance_to_the_conduction_bottom_of_the_other_spin_eV": 4.21, "hole_mass_mₑ": 3.1, "hole_masses_by_direction_mₑ": {"at 18° from [1−10]": 2.0, "at 11° from [111]": 3.4, "at 24° from a": 5.4}, "hole_density_of_states_mass_mₑ": 2.1, "effective_density_of_valence_states_at_300_K_per_cm3": 7.6e+19, "valence_top_at": "zone-boundary point k = (0.5, 0, −0.5)", "distance_to_the_next_valence_band_of_its_spin_eV": 0.23, "distance_to_the_valence_top_of_the_other_spin_eV": 0.15}, "structure": {"cell": {"a": 3.718, "b": 5.601, "c": 6.576, "alpha": 112.44, "beta": 104.65, "gamma": 90.51}, "sites": [["Y", "1a", 0, 0, 0], ["Y", "2i", 0.3454, 0.4235, 0.7033], ["O", "2i", 0.1427, 0.9625, 0.4551], ["O", "2i", 0.1638, 0.376, 0.3205], ["O", "2i", 0.4921, 0.2261, 0.9476]], "relaxed_in": "r²SCAN", "starting_structure": "a calculated one from the Alexandria database"}, "ground_state": {"method": "r²SCAN", "program": "dft", "energy_above_hull_meV_per_atom": 72, "magnetic_order": "ferromagnetic", "kind_of_order_is_decided_in_this_method": false}, "notes_on_the_results": {"notes": ["HSE06 puts the valence top at Γ, so the holes' masses may differ from these.", "The gap of these bands, 0.92 eV, is well under HSE06's, 2.44, so their edges may be other states than the real ones, or have other shapes.", "The remaining notes are on the crystal's structure and ground state.", "Another structure of this formula, one built by analogy with a form of NdO₂, in space group C2/m, lies 71 meV per atom below the crystal.", "The magnetic order is undecided, since the lowest states are too close to rank with confidence.", "The gap depends on the order: in r²SCAN and on the same k-points, another state, with opposed spins and no net moment, has a gap that is 0.13 eV wider."]}, "run_times": {"this_property": ["r²SCAN single point with band energies, 6 runs (9 atoms, 360 k-points, spin-polarised): from 13 s (bands at 1 k-point) to 20 s (bands at 320 k-points) on 16 vCPUs (AMD EPYC), summing to 1.7 min.", "BoltzTraP2, band interpolation and Boltzmann transport (9 atoms, 6 bands, 585 irreducible k-points): 16 s on 4 vCPUs (AMD EPYC).", "Together these used 28 vCPU-minutes."]}}